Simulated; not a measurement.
{"formula": "AgAu6Sn2", "space_group": "C2/m", "property": "electric field gradients and quadrupole couplings", "method": {"name": "r²SCAN", "program": "dft", "known_error": "These runs use's own PAW data, which differ from the ground state's."}, "notes": ["The gradients are for atoms at rest. Vzz is the tensor's principal value of largest size. A coupling is the size of eQVzz/h, for the isotope's tabulated quadrupole moment Q (Stone, IAEA, INDC(NDS)-0833, 2021). A site's number counts its element's sites in the structure's order.", "Spin–orbit coupling is left out, which can move the gradients at and beside Au and Sn. In our tests it moved some heavy elements' by next to nothing, and Bi's in Bi₂Se₃ by over half."], "caution": "Some of these results are doubtful; see the notes after them.", "structure": {"cell": {"a": 9.541, "b": 7.735, "c": 4.998, "beta": 102.69}, "sites": [["Ag", "2a", 0, 0, 0], ["Au", "4i", 0.1539, 0, 0.5794], ["Au", "8j", 0.081, 0.3097, 0.29], ["Sn", "4i", 0.3173, 0, 0.1484]], "relaxed_in": "r²SCAN", "starting_structure": "a calculated one from the Alexandria database"}, "values": {"sites": {"Ag": {"Vzz_1e21_V_per_m2": 5.5, "asymmetry": 0.47}, "Au1": {"Vzz_1e21_V_per_m2": -9.24, "asymmetry": 0.25, "Vzz_axis": "at 69° to its shortest bond (to Au)", "isotope": "197Au", "quadrupole_coupling_size_MHz": 122, "highest_NQR_line_MHz": 61.7}, "Au2": {"Vzz_1e21_V_per_m2": 7.05, "asymmetry": 0.99, "isotope": "197Au", "quadrupole_coupling_size_MHz": 93.3, "highest_NQR_line_MHz": 53.7}, "Sn": {"Vzz_1e21_V_per_m2": 13.1, "asymmetry": 0.37}}}, "ground_state": {"method": "r²SCAN", "program": "dft", "energy_above_hull_meV_per_atom": 118, "magnetic_order": "none"}, "notes_on_the_results": {"notes": ["By Löwdin's projections in the DFT code, Au1's d orbitals hold 9.74 electrons, and dxy + dx²−y² − (dxz + dyz)/2 − dz² is +0.01, with z along the axis of Vzz; Au2's d orbitals hold 9.73 electrons, and dxy + dx²−y² − (dxz + dyz)/2 − dz² is +0.01, with z along the axis of Vzz. These counts move charge from anions to cations, so they compare only between sites with like neighbours, and to about 0.03 electron. A positive imbalance makes Vzz more positive, but uneven p orbitals, which aren't counted, often outweigh it.", "The gradient at Au1 and Au2 is less sure than the known error says. Those of linear gold(I) were 11 to 38% too small, and those of square-planar gold(III) up to 1.9 mm/s off, most of all where the measured one is near zero.", "At Ag and Sn, a coarser mesh of k-points may change the gradient by up to a quarter, or by 0.04 × 10²¹ V/m² where it is small.", "Where the asymmetry is near 1, Vzz's sign and axis say little."]}, "run_times": {"this_property": ["r²SCAN single point with electric field gradients (9 atoms, 2,548 k-points): 2.2 min on 16 vCPUs (Intel Xeon).", "r²SCAN single point with electric field gradients on a coarser k-mesh as a check (9 atoms, 1,176 k-points): 61 s on 16 vCPUs (Intel Xeon).", "r²SCAN single point (9 atoms, 490 k-points): 11 s on 16 vCPUs (AMD EPYC).", "Together these used 55 vCPU-minutes."]}}